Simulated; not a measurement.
{"formula": "Ca3Al3SbSi2O14", "space_group": "P321", "property": "large polarons", "method": {"name": "r²SCAN, by Fröhlich's model and Feynman's solution of it, from the band masses, the Born charges and the vibrations at Γ", "program": "dft", "known_error": "In our tests on six simple semiconductors and halides, the electrons' coupling lay within 20% of the value that follows from measurements in five (listed by Devreese, arXiv:cond-mat/0004497) and was half of it in CuCl (whose measured phonon we took from memory), and holes, edges of d or f bands and compounds of Pb, Bi or Po weren't tested."}, "notes": ["Spin–orbit coupling is left out. Where the edge is made of the p, d or f levels of Sb, it can change a mass severalfold, and the other values change with the mass.", "Masses are in electron masses, at the polar phonons' energy from each band edge, and α is the Fröhlich coupling. The model leaves out short-range forces, which can trap a carrier whatever its α.", "Here k is in the reciprocal vectors of the cell that is given.", "The remaining notes are on the crystal's structure and ground state.", "The gap in r²SCAN is typically 20 to 30% too narrow, by our tests."], "values": {"electron_frohlich_coupling": 3.36, "electron_polaron_binding_meV": 183, "electron_polaron_mass_m_e": 1.1, "hole_frohlich_coupling": 10.7, "hole_polaron_binding_meV": null, "hole_polaron_mass_m_e": null, "mean_longitudinal_polar_phonon_meV": 52}, "structure": {"cell": {"a": 8.019, "c": 4.92}, "sites": [["Ca", "3e", 0.4254, 0, 0], ["Al", "3f", 0.7441, 0, 0.5], ["Sb", "1a", 0, 0, 0], ["Si", "2d", "1/3", "2/3", 0.4586], ["O", "2d", "1/3", "2/3", 0.7836], ["O", "6g", 0.0928, 0.227, 0.7608], ["O", "6g", 0.1562, 0.6849, 0.323]], "relaxed_in": "r²SCAN", "starting_structure": "a calculated one from the Materials Cloud three-dimensional crystals database, as copied in the data set Massive Atomic Diversity"}, "ground_state": {"method": "r²SCAN", "program": "dft", "energy_above_hull_meV_per_atom": 3, "magnetic_order": "none"}, "notes_on_the_results": {"notes": ["ε∞ is 2.96 and ε₀ is 14.1, and 1/ε∞ − 1/ε₀, as a mean over directions, is 0.267. The longitudinal polar modes that screen most lie between 17 and 127 meV. One mean stands for them only roughly.", "Electrons, at Γ: the conductivity mass is 0.52, and α uses ⟨√m⟩² = 0.52. Summed over the polar modes, α is 3.36, and with a mean phonon of 52 meV the length √(ħ/2mω) is 11.9 Å. The polaron is bound by 183 meV, and its mass is 1.1.", "Holes, at a point near k = (0, 0, 0.33): the conductivity mass is 5.0, and α uses ⟨√m⟩² = 5.3. Summed over the polar modes, α is 10.67, and with a mean phonon of 52 meV the length √(ħ/2mω) is 3.7 Å. The polaron is bound by 782 meV, and its mass is 1100. The polaron's binding and mass count as no value, since so strongly coupled a carrier may well trap itself and hop, which a large polaron's model doesn't describe. Another valley at M, 0.10 eV further from the gap, is left out."]}, "run_times": {"this_property": ["r²SCAN DFPT Γ-point phonons, permittivity and Born charges with their ground state (23 atoms, 36 k-points, 36-point k-mesh for the density and further k-points of its own for the field's response): 50 s on 16 vCPUs (AMD EPYC).", "r²SCAN single point with band energies, 2 runs (23 atoms, 36 k-points): 12 s (bands at 56 k-points) and 16 s (bands at 71 k-points) on 16 vCPUs (AMD EPYC).", "r²SCAN single point with band energies, 4 runs (23 atoms, 36 k-points): from 11 s (bands at 1 k-point) to 19 s (bands at 25 k-points) on 4 vCPUs (AMD EPYC), summing to 63 s.", "Together these used 25 vCPU-minutes."]}}